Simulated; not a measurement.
{"formula": "Ni2CoSe2", "space_group": "Ibam", "property": "orbital make-up of the electronic states", "method": {"name": "r²SCAN, with Löwdin's projections of the states", "program": "our DFT code", "known_error": "In our tests on 61 crystals, our DFT code and VASP agreed within 0.05 eV on a centre and 1 point on a share nine times in ten, but another choice of orbitals often changes a share by 10 to 60% of itself, and typically moves a centre by 0.1 eV, or by 0.3 for an early metal's d and 0.7 for a metal's p."}, "notes": ["Our DFT code projects the states on free atoms' orbitals, made orthogonal by Löwdin's method, and our own script averages over energy, so counts and shares are approximate.", "A shell's centre is the mean energy of the middle 80% of its filled states, over all its element's atoms, and its marks are the means around their 10% and 90% points. Its count includes its share of the bonds, so a formally empty shell has one too.", "Energies are from the Fermi level, and states are counted down to −12 eV, or −17 for Se 4p. A shell may have gaps between its marks, so its centre is a mean and needn't be a level. Weight in a distant band can pull a mark far out, and the centre too.", "Densities of states are of both spins, and are converged to about 5%, except beside narrow peaks and in dips. Those at the Fermi level are averaged over about 0.1 eV, so beside a steep edge they take in its tail.", "The rest of the states lies in shells that aren't named, such as most elements' outer s, or in no orbital, as between the atoms. Most metals' empty p shells aren't projected on, so their neighbours' counts and shares take in part of that weight.", "These states are calculated without spin–orbit coupling, which would split Se 4p."], "caution": "The crystal's structure or ground state is in some doubt; see the notes after the results.", "values": {"filled_shells": {"Ni 3d": {"electrons_per_atom": 8.9, "centre_eV": -1.91, "lower_mark_eV": -3.9, "upper_mark_eV": -0.8}, "Co 3d": {"electrons_per_atom": 7.9, "centre_eV": -2.14, "lower_mark_eV": -4.9, "upper_mark_eV": -0.7}, "Se 4p": {"electrons_per_atom": 4.5, "centre_eV": -5.51, "lower_mark_eV": -7.5, "upper_mark_eV": -2.3}}, "states_at_the_fermi_level_per_eV_per_atom": 0.36, "mean_states_per_eV_per_atom_in_ranges_from_the_fermi_level": {"−1.5 to 0 eV": 1.32, "−0.3 to 0 eV": 0.44, "0 to 0.3 eV": 0.58, "0 to 1.5 eV": 0.62}, "shares_at_the_fermi_level_percent": {"Ni 3d": 46, "Co 3d": 31, "Se 4p": 18, "the rest": 5}, "states_at_the_fermi_level_per_eV_per_atom_of_its_element": {"Ni 3d": 0.41, "Co 3d": 0.56, "Se 4p": 0.17}}, "structure": {"cell": {"a": 5.741, "b": 9.827, "c": 4.882}, "sites": [["Ni", "8j", 0.1331, 0.3892, 0], ["Co", "4a", 0, 0, 0.25], ["Se", "8j", 0.2367, 0.1428, 0]], "relaxed_in": "r²SCAN", "starting_structure": "a calculated one from the Alexandria database"}, "ground_state": {"method": "r²SCAN", "program": "our DFT code", "energy_above_hull_meV_per_atom": 128, "magnetic_order": "antiferromagnetic"}, "notes_on_the_results": {"notes": ["Within 1.5 eV of the Fermi level the density of states, per eV and atom and averaged over about 0.1 eV, is highest (2.82) at −1.40 eV. It stays above half of that from −2.93 to −1.12 eV, which reaches beyond those 1.5 eV. Within 1.5 eV of the Fermi level it is lowest (0.36) at −0.05 eV.", "The remaining notes are on the crystal's structure and ground state.", "DFT often gives a metal weak moments that the real one lacks, so this one's may not be real."]}, "run_times": {"this_property": ["Our DFT code, r²SCAN single point with density of states (20 atoms, 168 k-points, 1,176-point k-mesh for the density of states, spin-polarised): 3.4 min on 16 vCPUs (AMD EPYC)."]}}